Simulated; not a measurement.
{"formula": "Zr2AgZn", "space_group": "P4mm", "property": "relaxed structure and formation energy", "method": {"name": "r²SCAN", "program": "dft", "known_error": "On alloys and other crystals with few anions or none in our tests, it missed measured formation enthalpies by 0.05 eV per atom and volumes by 1.5% on average. Its competing phases and elements may have used any of our builds. Put on one zero, their energies agreed within 0.13 meV per atom in nine of ten, but about one magnetic run in fifty ended in another state."}, "notes": ["A learned potential took the relaxation's first steps, and DFT finished it. No distortion of lower symmetry was looked for, except any that an order of spins or orbitals brings, so the crystal may be unstable against one.", "The hull is built from a list of measured and predicted phases of these elements, in the same method. Most of those were relaxed by a learned potential and then loosely by DFT, which in a few left the potential's cell as it was.", "In our tests the cohesive energies of 22 transition metals missed by 0.4 eV per atom on average, and a compound carries its elements' errors in proportion.", "The states at the Fermi level are averaged over about 0.1 eV.", "A label such as Zr1 counts that element's sites, in the structure's order.", "The formation energy is relative to ω-Zr (lower in r²SCAN than its usual form), fcc Ag and hcp Zn.", "Our list of phases has no other structure of this formula, so none was compared."], "values": {"formation_energy_eV_per_atom": -0.132, "energy_above_hull_meV_per_atom": 90, "cohesive_energy_eV_per_atom": 4.06, "band_gap_eV": 0.0, "states_at_fermi_level_per_eV_per_atom": 0.49, "unenhanced_sommerfeld_coefficient_mJ_per_K2_per_mol_of_atoms": 1.15, "density_g_per_cm3": 7.59, "volume_Å3_per_atom": 19.45, "magnetic_order": "none", "dimensions_of_bonding": 3, "is_polar": true, "nearest_neighbours_Å": {"Ag–Zn": 2.69, "Zr–Zn": 2.98, "Zr–Ag": 3.07}, "neighbours": {"Zr1": "4 Zn at 2.98 Å, 8 Zr (4 at 3.14 and 4 at 3.16 Å) and 1 Ag at 3.46 Å", "Zr2": "4 Ag at 3.07 Å and 8 Zr (4 at 3.14 and 4 at 3.16 Å)", "Ag": "4 Zn at 2.69 Å, 5 Zr (4 at 3.07 and 1 at 3.46 Å) and 4 Ag at 3.16 Å", "Zn": "4 Ag at 2.69 Å, 4 Zr at 2.98 Å and 4 Zn at 3.16 Å"}, "lowest_mixture_of_other_formulas": [{"formula": "ZrAg", "space_group": "P4/nmm", "share_of_atoms": 0.5, "formation_energy_eV_per_atom": -0.123, "structure_is_from": "the Materials Project"}, {"formula": "ZrZn", "space_group": "Pm-3m", "share_of_atoms": 0.5, "formation_energy_eV_per_atom": -0.322, "structure_is_from": "the Materials Project"}], "energy_above_that_mixture_meV_per_atom": 90}, "structure": {"cell": {"a": 3.165, "c": 7.768}, "sites": [["Zr", "1a", 0, 0, 0], ["Zr", "1b", 0.5, 0.5, 0.2842], ["Ag", "1a", 0, 0, 0.555], ["Zn", "1b", 0.5, 0.5, 0.7472]], "relaxed_in": "r²SCAN", "before_relaxation": {"source": "a calculated one from the Open Quantum Materials Database", "space_group": "P4mm", "cell": {"a": 3.126, "c": 8.056}, "sites": [["Zr", "1a", 0, 0, 0], ["Zr", "1b", 0.5, 0.5, 0.2794], ["Ag", "1a", 0, 0, 0.5494], ["Zn", "1b", 0.5, 0.5, 0.7507]]}}, "notes_on_the_results": {"notes": ["No lower state came from starting with parallel or opposed spins."]}, "run_times": {"relaxation_and_ground_state": ["The learned potential PET-MAD, first guess at the structure, which DFT may not use (4 atoms): 15 s on 4 vCPUs (AMD EPYC).", "r²SCAN single point, 11 runs: from 7 s (4 atoms, 512 k-points, light settings) to 54 s (8 atoms, 192 k-points, spin-polarised, light settings) on 4 vCPUs (Intel Xeon), summing to 3.9 min.", "r²SCAN relaxation (4 atoms, 486 k-points, 5 steps): 16 s on 4 vCPUs (Intel Xeon).", "r²SCAN relaxation (4 atoms, 2,700 k-points, 5 steps): 12 s on 16 vCPUs (Intel Xeon).", "r²SCAN single point with band energies (4 atoms, 588 k-points, bands at 270 k-points): 24 s on 4 vCPUs (Intel Xeon).", "Together these used 23 vCPU-minutes."]}}